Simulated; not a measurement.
{"formula": "C10H22Cl2N2O4", "space_group": "P-1", "property": "orbital make-up of the electronic states", "method": {"name": "r²SCAN+rVV10, with Löwdin's projections of the states", "program": "our DFT code", "known_error": "In our tests on 61 crystals, our DFT code and VASP agreed within 0.05 eV on a centre and 1 point on a share nine times in ten, but another choice of orbitals often changes a share by 10 to 60% of itself, and typically moves a centre by 0.1 eV, or by 0.3 for an early metal's d and 0.7 for a metal's p."}, "notes": ["Our DFT code projects the states on free atoms' orbitals, made orthogonal by Löwdin's method, and our own script averages over energy, so counts and shares are approximate.", "A shell's centre is the mean energy of the middle 80% of its filled states, over all its element's atoms, and its marks are the means around their 10% and 90% points. Its count includes its share of the bonds, so a formally empty shell has one too.", "What a shell has below the lowest energy that is counted, as in the 2s bands of N, O and F, is left out, so its count can be short.", "Energies are from the valence-band top, and states are counted down to −12 eV. A shell may have gaps between its marks, so its centre is a mean and needn't be a level. Weight in a distant band can pull a mark far out, and the centre too.", "The shares of the highest filled and the lowest empty state are means over any states that are degenerate with them. Those within 0.3 eV can differ, since a flatter band nearby can outweigh that state.", "The rest of the states lies in shells that aren't named, such as most elements' outer s, or in no orbital, as between the atoms.", "The remaining notes are on the crystal's structure and ground state.", "In a crystal of molecules, the gap in r²SCAN+rVV10 was typically 35 to 45% narrower than by G₀W₀ in our tests."], "values": {"filled_shells": {"C 2p": {"electrons_per_atom": 2.8, "centre_eV": -4.56, "lower_mark_eV": -8.2, "upper_mark_eV": -1.9}, "H 1s": {"electrons_per_atom": 0.6, "centre_eV": -5.16, "lower_mark_eV": -9.6, "upper_mark_eV": -2.0}, "O 2p": {"electrons_per_atom": 4.7, "centre_eV": -2.36, "lower_mark_eV": -6.5, "upper_mark_eV": -0.1}, "N 2p": {"electrons_per_atom": 3.9, "centre_eV": -6.63, "lower_mark_eV": -8.9, "upper_mark_eV": -3.3}, "Cl 3p": {"electrons_per_atom": 5.2, "centre_eV": -2.26, "lower_mark_eV": -5.3, "upper_mark_eV": -0.9}}, "shares_within_0.3_eV_of_the_valence_band_top_percent": {"O 2p": 79, "Cl 3p": 9, "C 2p": 5, "N 2p": 2, "H 1s": 1, "the rest": 3}, "shares_within_0.3_eV_of_the_conduction_band_bottom_percent": {"C 2p": 40, "O 2p": 21, "H 1s": 15, "Cl 3p": 7, "N 2p": 1, "the rest": 17}, "shares_of_the_highest_filled_state_percent": {"O 2p": 75, "Cl 3p": 12, "C 2p": 6, "N 2p": 3, "H 1s": 1, "the rest": 3}, "shares_of_the_lowest_empty_state_percent": {"C 2p": 40, "O 2p": 19, "H 1s": 16, "Cl 3p": 7, "the rest": 18}}, "structure": {"cell": {"a": 6.652, "b": 7.223, "c": 8.219, "alpha": 94.65, "beta": 94.6, "gamma": 111.2}, "sites": [["C", "2i", 0.0035, 0.4776, 0.267], ["C", "2i", 0.1447, 0.6389, 0.8884], ["C", "2i", 0.2646, 0.1525, 0.7721], ["C", "2i", 0.4285, 0.0681, 0.7153], ["C", "2i", 0.4208, 0.0457, 0.5293], ["H", "2i", 0.094, 0.5316, 0.6314], ["H", "2i", 0.079, 0.6332, 0.2452], ["H", "2i", 0.0987, 0.0532, 0.725], ["H", "2i", 0.1693, 0.2338, 0.9953], ["H", "2i", 0.2427, 0.036, 0.9929], ["H", "2i", 0.2553, 0.9525, 0.4737], ["H", "2i", 0.2952, 0.3001, 0.7334], ["H", "2i", 0.3992, 0.9225, 0.7596], ["H", "2i", 0.4375, 0.2688, 1.0042], ["H", "2i", 0.4092, 0.8331, 0.2283], ["H", "2i", 0.4573, 0.1926, 0.4858], ["O", "2i", 0.0989, 0.766, 0.9753], ["O", "2i", 0.3057, 0.59, 0.9138], ["N", "2i", 0.2802, 0.1759, 0.9545], ["Cl", "2i", 0.2182, 0.3939, 0.3295]], "relaxed_in": "r²SCAN+rVV10", "starting_structure": "a measured one from the Crystallography Open Database"}, "ground_state": {"method": "r²SCAN+rVV10", "program": "our DFT code", "energy_above_hull_meV_per_atom": 153, "magnetic_order": "none"}, "run_times": {"this_property": ["Our DFT code, r²SCAN+rVV10 single point with density of states (40 atoms, 48 k-points, 567-point k-mesh for the density of states): 1.9 min on 16 vCPUs (Intel Xeon)."]}}